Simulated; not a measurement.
{"material": "amorphous Al₀.₆Si₀.₄O₀.₃₈N₀.₈₈ on 4H-SiC", "family": "amorphous insulators on GaN and silicon carbide", "design": {"channel": "4H-SiC", "host": "Al", "guest": "Si", "share": 0.4, "nitrogen": 0.7}, "what": "one periodic stack of amorphous Al₀.₆Si₀.₄O₀.₃₈N₀.₈₈ and 4H-SiC(0001), with two interfaces", "formula": "Al33C120H24N55O23Si142", "method": "Quenched from the melt with the learned potential PET-MAD, and partly relaxed in r²SCAN with the channel's inner planes held. The barriers use this stack's line-up, HSE06 edges for the channel, and dielectric-dependent PBE0 edges for the vibrating glass. The channel is two mirrored halves, whose backs are capped with hydrogen and face each other across a gap.", "check_against_measurements": {"summary": "Barriers for holes were compared with 18 photoemission values from three groups, mostly of simple oxides on GaN. A change of insulator within one group's values was 0.63 eV off, against 1.03 eV for predicting no change, but among the metal oxides alone it was hardly better than predicting no change. Barriers for electrons failed the same check (1.6 eV off, no better than no change), and oxynitrides, the interface's own dipole and the other properties are unchecked.", "properties": {"barrier for holes": {"bar": "missed, with an error in a change of 0.63 eV, where 0.5 was allowed and predicting no change gives 1.03", "least_change_taken_as_resolved": "0.65 eV"}}, "failed": {"barrier for electrons": "an error in a change of 1.63 eV, against a bar of 0.50 and 1.60 for predicting no change"}}, "known_limit": "Against 12 measured cases on GaN and SiC, ten of this method's conduction edges were within about 0.8 eV, as often high as low. MgO's was about 3 eV too low, and that of an oxide of Al and Ti 1.5 eV too high. So a change in the barrier for electrons between insulators was no better than predicting none.", "caveats": ["By our own rule, a cell is partly crystallised if its cations' strongest Bragg peak is over half a perfect crystal's. Glassy ones have 0.15 to 0.4 of it, and some lie between.", "The hybrid's gaps of these glasses can miss those of real films by about 2 eV either way. Silica's is 9.9 eV against a measured 8.9 (Afanas'ev and Stesmans, 2000), and MgO's barriers on GaN are 2.3 eV for holes and 0.1 for electrons, against a measured 1.2 and 2.8 (Supardan and colleagues, 2019)."], "quench_ps": 13.8, "partly_crystallised": false, "strongest_bragg_peak_of_the_cations": 0.276, "barriers_ev": {"electrons": 1.054, "holes": 0.777}, "r2scan_gap_at_one_k_point_ev": 1.66, "largest_force_left_ev_angstrom": 0.076, "structure_from_learned_potential": {"lattice_angstrom": [[9.228, 5.328, 0.0], [-9.228, 5.328, 0.0], [0.0, 0.0, 44.977]], "sites_fractional": [["Si", 0.0041, 0.5054, 0.6089], ["Si", 0.1654, 0.8366, 0.609], ["Si", 0.9949, 0.008, 0.6099], ["Si", 0.1676, 0.3395, 0.6093], ["Si", 0.3346, 0.6723, 0.6092], ["Si", 0.3255, 0.1701, 0.6114], ["Si", 0.4965, 0.5049, 0.6092], ["Si", 0.6639, 0.8388, 0.6102], ["Si", 0.4989, 0.009, 0.6118], ["Si", 0.6777, 0.3466, 0.6115], ["Si", 0.8338, 0.676, 0.6087], ["Si", 0.8312, 0.1733, 0.6099], ["C", 0.1677, 0.6716, 0.5953], ["C", 0.3313, 0.0047, 0.5966], ["C", 0.1632, 0.171, 0.5952], ["C", 0.3324, 0.5053, 0.5946], ["C", 0.4987, 0.8405, 0.5959], ["C", 0.5019, 0.3371, 0.5977], ["C", 0.6658, 0.6711, 0.5955], ["C", 0.8305, 0.0046, 0.5951], ["C", 0.6658, 0.1751, 0.5964], ["C", 0.8388, 0.5101, 0.5955], ["C", 0.0004, 0.8412, 0.5963], ["C", 0.0001, 0.3384, 0.5955], ["Si", 0.1671, 0.6674, 0.5531], ["Si", 0.3334, 0.001, 0.554], ["Si", 0.166, 0.1673, 0.5535], ["Si", 0.3332, 0.5008, 0.5531], ["Si", 0.5, 0.8349, 0.5538], ["Si", 0.5004, 0.3333, 0.5545], ["Si", 0.6663, 0.6674, 0.5534], ["Si", 0.8329, 0.0009, 0.5535], ["Si", 0.666, 0.168, 0.5541], ["Si", 0.8339, 0.5012, 0.5533], ["Si", 0.0001, 0.835, 0.5534], ["Si", 1.0, 0.3339, 0.5535], ["C", 0.1667, 0.5, 0.5394], ["C", 0.3333, 0.8333, 0.5394], ["C", 0.1667, 1.0, 0.5394], ["C", 0.3333, 0.3333, 0.5394], ["C", 0.5, 0.6667, 0.5394], ["C", 0.5, 0.1667, 0.5394], ["C", 0.6667, 0.5, 0.5394], ["C", 0.8333, 0.8333, 0.5394], ["C", 0.6667, 1.0, 0.5394], ["C", 0.8333, 0.3333, 0.5394], ["C", 0.0, 0.6667, 0.5394], ["C", 0.0, 0.1667, 0.5394], ["Si", 0.1667, 0.5, 0.4973], ["Si", 0.3333, 0.8333, 0.4973], ["Si", 0.1667, 1.0, 0.4973], ["Si", 0.3333, 0.3333, 0.4973], ["Si", 0.5, 0.6667, 0.4973], ["Si", 0.5, 0.1667, 0.4973], ["Si", 0.6667, 0.5, 0.4973], ["Si", 0.8333, 0.8333, 0.4973], ["Si", 0.6667, 1.0, 0.4973], ["Si", 0.8333, 0.3333, 0.4973], ["Si", 0.0, 0.6667, 0.4973], ["Si", 0.0, 0.1667, 0.4973], ["C", 0.1667, 0.6667, 0.4833], ["C", 0.3333, 0.0, 0.4833], ["C", 0.1667, 0.1667, 0.4833], ["C", 0.3333, 0.5, 0.4833], ["C", 0.5, 0.8333, 0.4833], ["C", 0.5, 0.3333, 0.4833], ["C", 0.6667, 0.6667, 0.4833], ["C", 0.8333, 0.0, 0.4833], ["C", 0.6667, 0.1667, 0.4833], ["C", 0.8333, 0.5, 0.4833], ["C", 0.0, 0.8333, 0.4833], ["C", 0.0, 0.3333, 0.4833], ["Si", 0.1667, 0.6667, 0.4413], ["Si", 0.3333, 0.0, 0.4413], ["Si", 0.1667, 0.1667, 0.4413], ["Si", 0.3333, 0.5, 0.4413], ["Si", 0.5, 0.8333, 0.4413], ["Si", 0.5, 0.3333, 0.4413], ["Si", 0.6667, 0.6667, 0.4413], ["Si", 0.8333, 0.0, 0.4413], ["Si", 0.6667, 0.1667, 0.4413], ["Si", 0.8333, 0.5, 0.4413], ["Si", 0.0, 0.8333, 0.4413], ["Si", 0.0, 0.3333, 0.4413], ["C", 1.0, 0.5, 0.4275], ["C", 0.1667, 0.8333, 0.4275], ["C", 0.0, 0.0, 0.4275], ["C", 0.1667, 0.3333, 0.4275], ["C", 0.3333, 0.6667, 0.4275], ["C", 0.3333, 0.1667, 0.4275], ["C", 0.5, 0.5, 0.4275], ["C", 0.6667, 0.8333, 0.4275], ["C", 0.5, 1.0, 0.4275], ["C", 0.6667, 0.3333, 0.4275], ["C", 0.8333, 0.6667, 0.4275], ["C", 0.8333, 0.1667, 0.4275], ["Si", 1.0, 0.5, 0.3854], ["Si", 0.1667, 0.8333, 0.3854], ["Si", 0.0, 0.0, 0.3854], ["Si", 0.1667, 0.3333, 0.3854], ["Si", 0.3333, 0.6667, 0.3854], ["Si", 0.3333, 0.1667, 0.3854], ["Si", 0.5, 0.5, 0.3854], ["Si", 0.6667, 0.8333, 0.3854], ["Si", 0.5, 1.0, 0.3854], ["Si", 0.6667, 0.3333, 0.3854], ["Si", 0.8333, 0.6667, 0.3854], ["Si", 0.8333, 0.1667, 0.3854], ["C", 0.1667, 0.6667, 0.3713], ["C", 0.3333, 0.0, 0.3713], ["C", 0.1667, 0.1667, 0.3713], ["C", 0.3333, 0.5, 0.3713], ["C", 0.5, 0.8333, 0.3713], ["C", 0.5, 0.3333, 0.3713], ["C", 0.6667, 0.6667, 0.3713], ["C", 0.8333, 0.0, 0.3713], ["C", 0.6667, 0.1667, 0.3713], ["C", 0.8333, 0.5, 0.3713], ["C", 0.0, 0.8333, 0.3713], ["C", 0.0, 0.3333, 0.3713], ["H", 0.1667, 0.6667, 0.3476], ["H", 0.3333, 0.0, 0.3476], ["H", 0.1667, 0.1667, 0.3476], ["H", 0.3333, 0.5, 0.3476], ["H", 0.5, 0.8333, 0.3476], ["H", 0.5, 0.3333, 0.3476], ["H", 0.6667, 0.6667, 0.3476], ["H", 0.8333, 0.0, 0.3476], ["H", 0.6667, 0.1667, 0.3476], ["H", 0.8333, 0.5, 0.3476], ["H", 0.0, 0.8333, 0.3476], ["H", 0.0, 0.3333, 0.3476], ["Si", 0.0023, 0.5063, 0.9993], ["Si", 0.1662, 0.8331, 0.9998], ["Si", 0.9998, 0.998, 0.0016], ["Si", 0.1634, 0.3339, 0.9993], ["Si", 0.3352, 0.6638, 0.0008], ["Si", 0.3327, 0.1681, 0.0004], ["Si", 0.5017, 0.4956, 0.9998], ["Si", 0.6641, 0.828, 0.0006], ["Si", 0.5004, 0.9938, 0.999], ["Si", 0.6658, 0.3294, 0.9982], ["Si", 0.8328, 0.6683, 0.0009], ["Si", 0.8359, 0.1664, 0.9983], ["C", 0.1691, 0.6676, 0.0139], ["C", 0.3356, 0.0001, 0.0127], ["C", 0.1651, 0.1677, 0.0143], ["C", 0.3331, 0.4951, 0.0136], ["C", 0.5004, 0.8313, 0.0148], ["C", 0.5024, 0.3319, 0.0141], ["C", 0.6635, 0.6632, 0.0146], ["C", 0.8312, 0.9983, 0.0135], ["C", 0.6678, 0.1635, 0.0123], ["C", 0.8321, 0.4983, 0.013], ["C", 0.0007, 0.8324, 0.0154], ["C", 0.9984, 0.3349, 0.0128], ["Si", 0.1669, 0.6669, 0.0559], ["Si", 0.3339, 1.0, 0.0555], ["Si", 0.1667, 0.1673, 0.0561], ["Si", 0.3333, 0.4987, 0.0559], ["Si", 0.5002, 0.8333, 0.0563], ["Si", 0.5008, 0.3335, 0.0559], ["Si", 0.6657, 0.6659, 0.0563], ["Si", 0.8325, 0.9998, 0.0559], ["Si", 0.6669, 0.1661, 0.0553], ["Si", 0.833, 0.4994, 0.0555], ["Si", 0.0003, 0.8331, 0.0565], ["Si", 0.9995, 0.3335, 0.0556], ["C", 0.1667, 0.5, 0.0699], ["C", 0.3333, 0.8333, 0.0699], ["C", 0.1667, 1.0, 0.0699], ["C", 0.3333, 0.3333, 0.0699], ["C", 0.5, 0.6667, 0.0699], ["C", 0.5, 0.1667, 0.0699], ["C", 0.6667, 0.5, 0.0699], ["C", 0.8333, 0.8333, 0.0699], ["C", 0.6667, 1.0, 0.0699], ["C", 0.8333, 0.3333, 0.0699], ["C", 0.0, 0.6667, 0.0699], ["C", 0.0, 0.1667, 0.0699], ["Si", 0.1667, 0.5, 0.112], ["Si", 0.3333, 0.8333, 0.112], ["Si", 0.1667, 1.0, 0.112], ["Si", 0.3333, 0.3333, 0.112], ["Si", 0.5, 0.6667, 0.112], ["Si", 0.5, 0.1667, 0.112], ["Si", 0.6667, 0.5, 0.112], ["Si", 0.8333, 0.8333, 0.112], ["Si", 0.6667, 1.0, 0.112], ["Si", 0.8333, 0.3333, 0.112], ["Si", 0.0, 0.6667, 0.112], ["Si", 0.0, 0.1667, 0.112], ["C", 0.1667, 0.6667, 0.126], ["C", 0.3333, 0.0, 0.126], ["C", 0.1667, 0.1667, 0.126], ["C", 0.3333, 0.5, 0.126], ["C", 0.5, 0.8333, 0.126], ["C", 0.5, 0.3333, 0.126], ["C", 0.6667, 0.6667, 0.126], ["C", 0.8333, 0.0, 0.126], ["C", 0.6667, 0.1667, 0.126], ["C", 0.8333, 0.5, 0.126], ["C", 0.0, 0.8333, 0.126], ["C", 0.0, 0.3333, 0.126], ["Si", 0.1667, 0.6667, 0.168], ["Si", 0.3333, 0.0, 0.168], ["Si", 0.1667, 0.1667, 0.168], ["Si", 0.3333, 0.5, 0.168], ["Si", 0.5, 0.8333, 0.168], ["Si", 0.5, 0.3333, 0.168], ["Si", 0.6667, 0.6667, 0.168], ["Si", 0.8333, 0.0, 0.168], ["Si", 0.6667, 0.1667, 0.168], ["Si", 0.8333, 0.5, 0.168], ["Si", 0.0, 0.8333, 0.168], ["Si", 0.0, 0.3333, 0.168], ["C", 1.0, 0.5, 0.1818], ["C", 0.1667, 0.8333, 0.1818], ["C", 0.0, 0.0, 0.1818], ["C", 0.1667, 0.3333, 0.1818], ["C", 0.3333, 0.6667, 0.1818], ["C", 0.3333, 0.1667, 0.1818], ["C", 0.5, 0.5, 0.1818], ["C", 0.6667, 0.8333, 0.1818], ["C", 0.5, 1.0, 0.1818], ["C", 0.6667, 0.3333, 0.1818], ["C", 0.8333, 0.6667, 0.1818], ["C", 0.8333, 0.1667, 0.1818], ["Si", 1.0, 0.5, 0.2239], ["Si", 0.1667, 0.8333, 0.2239], ["Si", 0.0, 0.0, 0.2239], ["Si", 0.1667, 0.3333, 0.2239], ["Si", 0.3333, 0.6667, 0.2239], ["Si", 0.3333, 0.1667, 0.2239], ["Si", 0.5, 0.5, 0.2239], ["Si", 0.6667, 0.8333, 0.2239], ["Si", 0.5, 1.0, 0.2239], ["Si", 0.6667, 0.3333, 0.2239], ["Si", 0.8333, 0.6667, 0.2239], ["Si", 0.8333, 0.1667, 0.2239], ["C", 0.1667, 0.6667, 0.2379], ["C", 0.3333, 0.0, 0.2379], ["C", 0.1667, 0.1667, 0.2379], ["C", 0.3333, 0.5, 0.2379], ["C", 0.5, 0.8333, 0.2379], ["C", 0.5, 0.3333, 0.2379], ["C", 0.6667, 0.6667, 0.2379], ["C", 0.8333, 0.0, 0.2379], ["C", 0.6667, 0.1667, 0.2379], ["C", 0.8333, 0.5, 0.2379], ["C", 0.0, 0.8333, 0.2379], ["C", 0.0, 0.3333, 0.2379], ["H", 0.1667, 0.6667, 0.2617], ["H", 0.3333, 0.0, 0.2617], ["H", 0.1667, 0.1667, 0.2617], ["H", 0.3333, 0.5, 0.2617], ["H", 0.5, 0.8333, 0.2617], ["H", 0.5, 0.3333, 0.2617], ["H", 0.6667, 0.6667, 0.2617], ["H", 0.8333, 0.0, 0.2617], ["H", 0.6667, 0.1667, 0.2617], ["H", 0.8333, 0.5, 0.2617], ["H", 0.0, 0.8333, 0.2617], ["H", 0.0, 0.3333, 0.2617], ["Al", 0.3149, 0.853, 0.8325], ["Al", 0.9729, 0.6084, 0.7904], ["O", 0.6592, 0.5205, 0.6996], ["N", 0.5969, 0.1788, 0.8071], ["O", 0.5318, 0.6634, 0.8595], ["N", 0.1245, 0.7975, 0.7467], ["N", 0.7011, 0.0175, 0.6931], ["O", 0.3506, 0.4878, 0.9067], ["O", 0.9565, 0.4773, 0.8533], ["N", 0.0091, 0.0318, 0.8544], ["O", 0.2236, 0.9602, 0.6955], ["N", 0.4581, 0.2494, 0.9097], ["O", 0.416, 0.3964, 0.8608], ["Si", 0.3348, 0.5047, 0.6613], ["Si", 0.8773, 0.7174, 0.8948], ["O", 0.5306, 0.1918, 0.6938], ["N", 0.6442, 0.3076, 0.9598], ["Si", 0.0071, 0.2742, 0.9344], ["Si", 0.4911, 0.8128, 0.9472], ["Si", 0.9831, 0.6643, 0.7307], ["Al", 0.1655, 0.1622, 0.9459], ["N", 0.186, 0.3445, 0.6476], ["Al", 0.5694, 0.794, 0.83], ["N", 0.9734, 0.5145, 0.7513], ["Al", 0.0354, 0.0088, 0.7225], ["N", 0.9834, 0.0164, 0.65], ["N", 0.4908, 0.014, 0.6505], ["Si", 0.8244, 0.376, 0.7348], ["N", 0.1611, 0.3404, 0.9593], ["O", 0.1447, 0.8113, 0.6465], ["Al", 0.0334, 0.1642, 0.7668], ["N", 0.9718, 0.7881, 0.7978], ["Al", 0.8189, 0.3342, 0.8772], ["Si", 0.3443, 0.188, 0.7601], ["Si", 0.0161, 0.5467, 0.9272], ["Al", 0.7755, 0.9623, 0.7805], ["Al", 0.6814, 0.1774, 0.6749], ["N", 0.0633, 0.1764, 0.9137], ["N", 0.7614, 0.5055, 0.8024], ["Al", 0.1979, 0.7004, 0.6709], ["N", 0.4367, 0.2872, 0.7916], ["O", 0.0096, 0.5213, 0.9631], ["N", 0.7033, 0.6727, 0.9087], ["Al", 0.294, 0.9035, 0.7258], ["N", 0.3408, 0.6428, 0.754], ["N", 0.001, 0.0017, 0.9634], ["N", 0.3746, 0.0363, 0.7578], ["Al", 0.0045, 0.8372, 0.9475], ["O", 0.1792, 0.6454, 0.9152], ["N", 0.3333, 0.1898, 0.9629], ["Al", 0.1578, 0.5233, 0.767], ["N", 0.3595, 0.7946, 0.7006], ["N", 0.6939, 0.4062, 0.8704], ["Si", 0.5138, 0.3316, 0.8757], ["N", 0.6004, 0.7562, 0.7221], ["Al", 0.5209, 0.0328, 0.7801], ["N", 0.6654, 0.8553, 0.6481], ["Al", 0.0309, 0.882, 0.8357], ["O", 0.8315, 0.6819, 0.6467], ["N", 0.666, 0.7727, 0.7961], ["Al", 0.4084, 0.1464, 0.8195], ["N", 0.357, 0.6628, 0.9636], ["Al", 0.5553, 0.3359, 0.7178], ["Si", 0.3114, 0.7307, 0.8908], ["Al", 0.9803, 0.1695, 0.8372], ["O", 0.1097, 0.3494, 0.8336], ["N", 0.2632, 0.5912, 0.8626], ["N", 0.8996, 0.7191, 0.8579], ["Al", 0.3382, 0.5016, 0.9444], ["Si", 0.6206, 0.3303, 0.7887], ["O", 0.1273, 0.3461, 0.7544], ["Al", 0.813, 0.5358, 0.8435], ["N", 0.3305, 0.663, 0.6483], ["N", 0.4765, 0.7863, 0.9102], ["N", 0.4509, 0.8438, 0.8091], ["N", 0.2901, 0.1546, 0.6489], ["Al", 0.6325, 0.7834, 0.8907], ["O", 0.1502, 0.8324, 0.964], ["Al", 0.4953, 0.7704, 0.775], ["Si", 0.4921, 0.3051, 0.9451], ["Si", 0.7022, 0.9481, 0.7269], ["O", 0.0176, 0.5138, 0.6468], ["N", 0.8745, 0.0046, 0.744], ["N", 0.6471, 0.1346, 0.8995], ["Si", 0.9815, 0.0202, 0.8918], ["N", 0.7981, 0.9722, 0.9035], ["Si", 0.8072, 0.0153, 0.6613], ["Al", 0.3736, 0.0761, 0.6717], ["N", 0.116, 0.1746, 0.7], ["Al", 0.6544, 0.5192, 0.6605], ["O", 0.9224, 0.6149, 0.9151], ["N", 0.6676, 0.3286, 0.7504], ["Al", 0.832, 0.9861, 0.9448], ["N", 0.6584, 0.8179, 0.9599], ["O", 0.8245, 0.6613, 0.7454], ["N", 0.235, 0.9603, 0.8186], ["Al", 0.5122, 0.8652, 0.6687], ["N", 0.9272, 0.3648, 0.9161], ["N", 0.3224, 0.5111, 0.699], ["Si", 0.1476, 0.1764, 0.6633], ["O", 0.4363, 0.1711, 0.8581], ["N", 0.7187, 0.387, 0.6507], ["N", 0.1192, 0.5807, 0.8048], ["Al", 0.1522, 0.9205, 0.7787], ["Al", 0.7325, 0.6975, 0.716], ["O", 0.852, 0.1917, 0.8613], ["O", 0.5072, 0.9653, 0.9622], ["Al", 0.9982, 0.8122, 0.6698], ["Al", 0.7298, 0.2294, 0.9359], ["N", 0.5137, 0.4934, 0.9585], ["Si", 0.6777, 0.6568, 0.9458], ["N", 0.3348, 0.8825, 0.8739], ["N", 0.8297, 0.6883, 0.9638], ["N", 0.1503, 0.085, 0.7616], ["Si", 0.7297, 0.0557, 0.8814], ["N", 0.8219, 0.1708, 0.6474], ["O", 0.6508, 0.9229, 0.8582], ["N", 0.4919, 0.5133, 0.6474], ["N", 0.9927, 0.6401, 0.6918], ["N", 0.6217, 0.9636, 0.7595], ["Al", 0.2445, 0.3401, 0.7208], ["Al", 0.4492, 0.0726, 0.889], ["Si", 0.1123, 0.5008, 0.8382], ["Si", 0.3766, 0.5186, 0.8715], ["N", 0.0016, 0.887, 0.9086], ["O", 0.9087, 0.8418, 0.7008], ["O", 0.9188, 0.1127, 0.7996], ["N", 0.3898, 0.3091, 0.7322], ["Si", 0.8875, 0.4675, 0.6722], ["Al", 0.7803, 0.6848, 0.7874], ["N", 0.8444, 0.1636, 0.9579], ["Si", 0.4039, 0.6704, 0.7186], ["N", 0.8309, 0.3388, 0.6994]]}, "structure_after_r2scan": {"lattice_angstrom": [[9.228, 5.328, 0.0], [-9.228, 5.328, 0.0], [0.0, 0.0, 44.977]], "sites_fractional": [["Si", 0.0035, 0.5027, 0.6085], ["Si", 0.1649, 0.8335, 0.6088], ["Si", 0.9947, 0.006, 0.6097], ["Si", 0.1679, 0.3369, 0.6091], ["Si", 0.3343, 0.6692, 0.609], ["Si", 0.3253, 0.1669, 0.6112], ["Si", 0.4969, 0.5026, 0.609], ["Si", 0.6642, 0.8365, 0.6098], ["Si", 0.4986, 0.0061, 0.6115], ["Si", 0.6774, 0.3442, 0.6113], ["Si", 0.8343, 0.6737, 0.6087], ["Si", 0.8308, 0.1709, 0.6095], ["C", 0.1676, 0.6692, 0.5952], ["C", 0.331, 0.002, 0.5964], ["C", 0.1634, 0.1688, 0.595], ["C", 0.3328, 0.5032, 0.5944], ["C", 0.4985, 0.8379, 0.5958], ["C", 0.5013, 0.3346, 0.5976], ["C", 0.6665, 0.6692, 0.5954], ["C", 0.8306, 0.0027, 0.5948], ["C", 0.6654, 0.1727, 0.5961], ["C", 0.8388, 0.5081, 0.5954], ["C", 0.0005, 0.8393, 0.5963], ["C", 0.0002, 0.3361, 0.5954], ["Si", 0.1671, 0.667, 0.5532], ["Si", 0.3332, 0.0004, 0.554], ["Si", 0.1658, 0.1668, 0.5534], ["Si", 0.3333, 0.5005, 0.553], ["Si", 0.4998, 0.8344, 0.5538], ["Si", 0.5004, 0.3327, 0.5544], ["Si", 0.6666, 0.6671, 0.5535], ["Si", 0.8329, 0.0005, 0.5534], ["Si", 0.6658, 0.1677, 0.554], ["Si", 0.834, 0.501, 0.5533], ["Si", 0.0, 0.8347, 0.5535], ["Si", 0.0, 0.3335, 0.5534], ["C", 0.1667, 0.5, 0.5394], ["C", 0.3333, 0.8333, 0.5394], ["C", 0.1667, 1.0, 0.5394], ["C", 0.3333, 0.3333, 0.5394], ["C", 0.5, 0.6667, 0.5394], ["C", 0.5, 0.1667, 0.5394], ["C", 0.6667, 0.5, 0.5394], ["C", 0.8333, 0.8333, 0.5394], ["C", 0.6667, 1.0, 0.5394], ["C", 0.8333, 0.3333, 0.5394], ["C", 0.0, 0.6667, 0.5394], ["C", 0.0, 0.1667, 0.5394], ["Si", 0.1667, 0.5, 0.4973], ["Si", 0.3333, 0.8333, 0.4973], ["Si", 0.1667, 1.0, 0.4973], ["Si", 0.3333, 0.3333, 0.4973], ["Si", 0.5, 0.6667, 0.4973], ["Si", 0.5, 0.1667, 0.4973], ["Si", 0.6667, 0.5, 0.4973], ["Si", 0.8333, 0.8333, 0.4973], ["Si", 0.6667, 1.0, 0.4973], ["Si", 0.8333, 0.3333, 0.4973], ["Si", 0.0, 0.6667, 0.4973], ["Si", 0.0, 0.1667, 0.4973], ["C", 0.1667, 0.6667, 0.4833], ["C", 0.3333, 0.0, 0.4833], ["C", 0.1667, 0.1667, 0.4833], ["C", 0.3333, 0.5, 0.4833], ["C", 0.5, 0.8333, 0.4833], ["C", 0.5, 0.3333, 0.4833], ["C", 0.6667, 0.6667, 0.4833], ["C", 0.8333, 0.0, 0.4833], ["C", 0.6667, 0.1667, 0.4833], ["C", 0.8333, 0.5, 0.4833], ["C", 0.0, 0.8333, 0.4833], ["C", 0.0, 0.3333, 0.4833], ["Si", 0.1667, 0.6667, 0.4413], ["Si", 0.3333, 0.0, 0.4413], ["Si", 0.1667, 0.1667, 0.4413], ["Si", 0.3333, 0.5, 0.4413], ["Si", 0.5, 0.8333, 0.4413], ["Si", 0.5, 0.3333, 0.4413], ["Si", 0.6667, 0.6667, 0.4413], ["Si", 0.8333, 0.0, 0.4413], ["Si", 0.6667, 0.1667, 0.4413], ["Si", 0.8333, 0.5, 0.4413], ["Si", 0.0, 0.8333, 0.4413], ["Si", 0.0, 0.3333, 0.4413], ["C", 1.0, 0.5, 0.4275], ["C", 0.1667, 0.8333, 0.4275], ["C", 0.0, 0.0, 0.4275], ["C", 0.1667, 0.3333, 0.4275], ["C", 0.3333, 0.6667, 0.4275], ["C", 0.3333, 0.1667, 0.4275], ["C", 0.5, 0.5, 0.4275], ["C", 0.6667, 0.8333, 0.4275], ["C", 0.5, 1.0, 0.4275], ["C", 0.6667, 0.3333, 0.4275], ["C", 0.8333, 0.6667, 0.4275], ["C", 0.8333, 0.1667, 0.4275], ["Si", 1.0, 0.5, 0.3854], ["Si", 0.1667, 0.8333, 0.3854], ["Si", 0.0, 0.0, 0.3854], ["Si", 0.1667, 0.3333, 0.3854], ["Si", 0.3333, 0.6667, 0.3854], ["Si", 0.3333, 0.1667, 0.3854], ["Si", 0.5, 0.5, 0.3854], ["Si", 0.6667, 0.8333, 0.3854], ["Si", 0.5, 1.0, 0.3854], ["Si", 0.6667, 0.3333, 0.3854], ["Si", 0.8333, 0.6667, 0.3854], ["Si", 0.8333, 0.1667, 0.3854], ["C", 0.1667, 0.6667, 0.3713], ["C", 0.3333, 0.0, 0.3713], ["C", 0.1667, 0.1667, 0.3713], ["C", 0.3333, 0.5, 0.3713], ["C", 0.5, 0.8333, 0.3713], ["C", 0.5, 0.3333, 0.3713], ["C", 0.6667, 0.6667, 0.3713], ["C", 0.8333, 0.0, 0.3713], ["C", 0.6667, 0.1667, 0.3713], ["C", 0.8333, 0.5, 0.3713], ["C", 0.0, 0.8333, 0.3713], ["C", 0.0, 0.3333, 0.3713], ["H", 0.1667, 0.6667, 0.3476], ["H", 0.3333, 0.0, 0.3476], ["H", 0.1667, 0.1667, 0.3476], ["H", 0.3333, 0.5, 0.3476], ["H", 0.5, 0.8333, 0.3476], ["H", 0.5, 0.3333, 0.3476], ["H", 0.6667, 0.6667, 0.3476], ["H", 0.8333, 0.0, 0.3476], ["H", 0.6667, 0.1667, 0.3476], ["H", 0.8333, 0.5, 0.3476], ["H", 0.0, 0.8333, 0.3476], ["H", 0.0, 0.3333, 0.3476], ["Si", 0.0018, 0.5042, 0.9993], ["Si", 0.1662, 0.8313, 0.9997], ["Si", 0.0001, 0.9965, 0.0015], ["Si", 0.1632, 0.3322, 0.9994], ["Si", 0.3345, 0.6616, 0.0006], ["Si", 0.3329, 0.1662, 0.0001], ["Si", 0.5019, 0.4936, 0.9997], ["Si", 0.6639, 0.8258, 0.0006], ["Si", 0.4998, 0.9913, 0.9989], ["Si", 0.6656, 0.3269, 0.9981], ["Si", 0.8333, 0.6665, 0.0008], ["Si", 0.8356, 0.1644, 0.9982], ["C", 0.1686, 0.6658, 0.0138], ["C", 0.3356, 0.9984, 0.0126], ["C", 0.1654, 0.1661, 0.0142], ["C", 0.3331, 0.4934, 0.0135], ["C", 0.5001, 0.8292, 0.0147], ["C", 0.5023, 0.33, 0.0139], ["C", 0.6637, 0.6615, 0.0145], ["C", 0.8313, 0.9966, 0.0134], ["C", 0.6674, 0.1614, 0.0121], ["C", 0.832, 0.4966, 0.0129], ["C", 0.0008, 0.8311, 0.0153], ["C", 0.9982, 0.3333, 0.0127], ["Si", 0.1668, 0.6667, 0.0558], ["Si", 0.334, 0.9996, 0.0554], ["Si", 0.1666, 0.1669, 0.056], ["Si", 0.3333, 0.4982, 0.0558], ["Si", 0.5001, 0.8329, 0.0563], ["Si", 0.5008, 0.3331, 0.0558], ["Si", 0.6655, 0.6655, 0.0563], ["Si", 0.8324, 0.9994, 0.0558], ["Si", 0.6669, 0.1657, 0.0552], ["Si", 0.8329, 0.4991, 0.0554], ["Si", 0.0003, 0.8328, 0.0564], ["Si", 0.9994, 0.3332, 0.0555], ["C", 0.1667, 0.5, 0.0699], ["C", 0.3333, 0.8333, 0.0699], ["C", 0.1667, 1.0, 0.0699], ["C", 0.3333, 0.3333, 0.0699], ["C", 0.5, 0.6667, 0.0699], ["C", 0.5, 0.1667, 0.0699], ["C", 0.6667, 0.5, 0.0699], ["C", 0.8333, 0.8333, 0.0699], ["C", 0.6667, 1.0, 0.0699], ["C", 0.8333, 0.3333, 0.0699], ["C", 0.0, 0.6667, 0.0699], ["C", 0.0, 0.1667, 0.0699], ["Si", 0.1667, 0.5, 0.112], ["Si", 0.3333, 0.8333, 0.112], ["Si", 0.1667, 1.0, 0.112], ["Si", 0.3333, 0.3333, 0.112], ["Si", 0.5, 0.6667, 0.112], ["Si", 0.5, 0.1667, 0.112], ["Si", 0.6667, 0.5, 0.112], ["Si", 0.8333, 0.8333, 0.112], ["Si", 0.6667, 1.0, 0.112], ["Si", 0.8333, 0.3333, 0.112], ["Si", 0.0, 0.6667, 0.112], ["Si", 0.0, 0.1667, 0.112], ["C", 0.1667, 0.6667, 0.126], ["C", 0.3333, 0.0, 0.126], ["C", 0.1667, 0.1667, 0.126], ["C", 0.3333, 0.5, 0.126], ["C", 0.5, 0.8333, 0.126], ["C", 0.5, 0.3333, 0.126], ["C", 0.6667, 0.6667, 0.126], ["C", 0.8333, 0.0, 0.126], ["C", 0.6667, 0.1667, 0.126], ["C", 0.8333, 0.5, 0.126], ["C", 0.0, 0.8333, 0.126], ["C", 0.0, 0.3333, 0.126], ["Si", 0.1667, 0.6667, 0.168], ["Si", 0.3333, 0.0, 0.168], ["Si", 0.1667, 0.1667, 0.168], ["Si", 0.3333, 0.5, 0.168], ["Si", 0.5, 0.8333, 0.168], ["Si", 0.5, 0.3333, 0.168], ["Si", 0.6667, 0.6667, 0.168], ["Si", 0.8333, 0.0, 0.168], ["Si", 0.6667, 0.1667, 0.168], ["Si", 0.8333, 0.5, 0.168], ["Si", 0.0, 0.8333, 0.168], ["Si", 0.0, 0.3333, 0.168], ["C", 1.0, 0.5, 0.1818], ["C", 0.1667, 0.8333, 0.1818], ["C", 0.0, 0.0, 0.1818], ["C", 0.1667, 0.3333, 0.1818], ["C", 0.3333, 0.6667, 0.1818], ["C", 0.3333, 0.1667, 0.1818], ["C", 0.5, 0.5, 0.1818], ["C", 0.6667, 0.8333, 0.1818], ["C", 0.5, 1.0, 0.1818], ["C", 0.6667, 0.3333, 0.1818], ["C", 0.8333, 0.6667, 0.1818], ["C", 0.8333, 0.1667, 0.1818], ["Si", 1.0, 0.5, 0.2239], ["Si", 0.1667, 0.8333, 0.2239], ["Si", 0.0, 0.0, 0.2239], ["Si", 0.1667, 0.3333, 0.2239], ["Si", 0.3333, 0.6667, 0.2239], ["Si", 0.3333, 0.1667, 0.2239], ["Si", 0.5, 0.5, 0.2239], ["Si", 0.6667, 0.8333, 0.2239], ["Si", 0.5, 1.0, 0.2239], ["Si", 0.6667, 0.3333, 0.2239], ["Si", 0.8333, 0.6667, 0.2239], ["Si", 0.8333, 0.1667, 0.2239], ["C", 0.1667, 0.6667, 0.2379], ["C", 0.3333, 0.0, 0.2379], ["C", 0.1667, 0.1667, 0.2379], ["C", 0.3333, 0.5, 0.2379], ["C", 0.5, 0.8333, 0.2379], ["C", 0.5, 0.3333, 0.2379], ["C", 0.6667, 0.6667, 0.2379], ["C", 0.8333, 0.0, 0.2379], ["C", 0.6667, 0.1667, 0.2379], ["C", 0.8333, 0.5, 0.2379], ["C", 0.0, 0.8333, 0.2379], ["C", 0.0, 0.3333, 0.2379], ["H", 0.1667, 0.6667, 0.2617], ["H", 0.3333, 0.0, 0.2617], ["H", 0.1667, 0.1667, 0.2617], ["H", 0.3333, 0.5, 0.2617], ["H", 0.5, 0.8333, 0.2617], ["H", 0.5, 0.3333, 0.2617], ["H", 0.6667, 0.6667, 0.2617], ["H", 0.8333, 0.0, 0.2617], ["H", 0.6667, 0.1667, 0.2617], ["H", 0.8333, 0.5, 0.2617], ["H", 0.0, 0.8333, 0.2617], ["H", 0.0, 0.3333, 0.2617], ["Al", 0.3155, 0.8449, 0.8324], ["Al", 0.9745, 0.6009, 0.7901], ["O", 0.6611, 0.5146, 0.6996], ["N", 0.5981, 0.17, 0.8066], ["O", 0.5326, 0.6575, 0.8597], ["N", 0.1276, 0.7866, 0.7468], ["N", 0.7024, 0.0136, 0.693], ["O", 0.3523, 0.4826, 0.9068], ["O", 0.9571, 0.4693, 0.8529], ["N", 0.0109, 0.0256, 0.8545], ["O", 0.2235, 0.9489, 0.6952], ["N", 0.4601, 0.2443, 0.9094], ["O", 0.4158, 0.3899, 0.8606], ["Si", 0.3362, 0.5008, 0.6611], ["Si", 0.8788, 0.7126, 0.8947], ["O", 0.5299, 0.1864, 0.6934], ["N", 0.644, 0.3043, 0.9595], ["Si", 0.0072, 0.2706, 0.9343], ["Si", 0.4906, 0.8088, 0.9472], ["Si", 0.9848, 0.6546, 0.7309], ["Al", 0.1653, 0.1602, 0.9458], ["N", 0.1886, 0.3409, 0.6472], ["Al", 0.5717, 0.7878, 0.8299], ["N", 0.9748, 0.5044, 0.7511], ["Al", 0.0364, 0.0051, 0.7221], ["N", 0.9826, 0.0167, 0.6496], ["N", 0.4907, 0.0098, 0.6503], ["Si", 0.8257, 0.3653, 0.7348], ["N", 0.1608, 0.337, 0.9592], ["O", 0.1445, 0.805, 0.6461], ["Al", 0.0342, 0.1559, 0.7668], ["N", 0.9738, 0.7808, 0.7977], ["Al", 0.8189, 0.3274, 0.8768], ["Si", 0.3452, 0.1801, 0.7599], ["Si", 0.0156, 0.5414, 0.927], ["Al", 0.7756, 0.955, 0.7803], ["Al", 0.68, 0.1724, 0.6744], ["N", 0.0654, 0.1743, 0.9134], ["N", 0.7643, 0.498, 0.802], ["Al", 0.1997, 0.6952, 0.671], ["N", 0.4384, 0.2791, 0.7913], ["O", 0.0092, 0.5176, 0.963], ["N", 0.7051, 0.6696, 0.9087], ["Al", 0.2955, 0.8952, 0.7259], ["N", 0.3446, 0.6338, 0.7539], ["N", 0.0011, 0.0001, 0.9632], ["N", 0.3759, 0.0287, 0.7576], ["Al", 0.0054, 0.8356, 0.9476], ["O", 0.1789, 0.6388, 0.915], ["N", 0.3331, 0.1889, 0.9625], ["Al", 0.1606, 0.5155, 0.767], ["N", 0.3633, 0.7888, 0.7007], ["N", 0.6943, 0.3993, 0.8697], ["Si", 0.5146, 0.3252, 0.8752], ["N", 0.6037, 0.7501, 0.7209], ["Al", 0.5194, 0.0202, 0.7807], ["N", 0.6658, 0.8529, 0.6476], ["Al", 0.0327, 0.8748, 0.8355], ["O", 0.8325, 0.6782, 0.6468], ["N", 0.6671, 0.7651, 0.7959], ["Al", 0.4098, 0.1385, 0.8192], ["N", 0.3572, 0.6589, 0.9634], ["Al", 0.5582, 0.33, 0.7178], ["Si", 0.3116, 0.7238, 0.8908], ["Al", 0.9824, 0.163, 0.837], ["O", 0.1121, 0.3426, 0.8331], ["N", 0.2639, 0.5837, 0.8626], ["N", 0.9017, 0.7123, 0.8579], ["Al", 0.339, 0.498, 0.9443], ["Si", 0.6227, 0.3223, 0.7884], ["O", 0.1289, 0.3378, 0.7543], ["Al", 0.8149, 0.5294, 0.8433], ["N", 0.331, 0.6584, 0.6481], ["N", 0.477, 0.7807, 0.9102], ["N", 0.453, 0.8373, 0.809], ["N", 0.2885, 0.1475, 0.6487], ["Al", 0.6335, 0.779, 0.8907], ["O", 0.1508, 0.831, 0.9639], ["Al", 0.4971, 0.7609, 0.7753], ["Si", 0.4926, 0.3019, 0.9447], ["Si", 0.7026, 0.9409, 0.7266], ["O", 0.0157, 0.508, 0.6463], ["N", 0.8752, 0.9993, 0.7437], ["N", 0.6494, 0.1304, 0.8991], ["Si", 0.984, 0.0164, 0.8917], ["N", 0.7999, 0.9681, 0.9037], ["Si", 0.8075, 0.0123, 0.661], ["Al", 0.3726, 0.0696, 0.6716], ["N", 0.1191, 0.1706, 0.6997], ["Al", 0.6552, 0.5156, 0.6608], ["O", 0.9221, 0.6098, 0.9151], ["N", 0.6693, 0.3217, 0.7502], ["Al", 0.8313, 0.9822, 0.9449], ["N", 0.6577, 0.8142, 0.9598], ["O", 0.8285, 0.6545, 0.7453], ["N", 0.2365, 0.9524, 0.8182], ["Al", 0.5135, 0.8607, 0.6684], ["N", 0.9273, 0.3602, 0.9158], ["N", 0.3243, 0.5053, 0.6987], ["Si", 0.1482, 0.1725, 0.6631], ["O", 0.4367, 0.1646, 0.8579], ["N", 0.7184, 0.3832, 0.6504], ["N", 0.1211, 0.5735, 0.8046], ["Al", 0.1547, 0.9117, 0.7784], ["Al", 0.7367, 0.6917, 0.7161], ["O", 0.8542, 0.1855, 0.8612], ["O", 0.5064, 0.961, 0.962], ["Al", 0.0021, 0.8043, 0.6704], ["Al", 0.7299, 0.2262, 0.9355], ["N", 0.5148, 0.4913, 0.9583], ["Si", 0.6783, 0.654, 0.9457], ["N", 0.3358, 0.8756, 0.8738], ["N", 0.8306, 0.6878, 0.9636], ["N", 0.1508, 0.0761, 0.761], ["Si", 0.7319, 0.0504, 0.8813], ["N", 0.8191, 0.1661, 0.647], ["O", 0.6545, 0.9167, 0.8583], ["N", 0.4933, 0.5102, 0.6472], ["N", 0.9956, 0.6331, 0.6916], ["N", 0.621, 0.9537, 0.7592], ["Al", 0.2475, 0.3347, 0.7208], ["Al", 0.4496, 0.0658, 0.8887], ["Si", 0.1134, 0.4936, 0.8379], ["Si", 0.3779, 0.5125, 0.8716], ["N", 0.0022, 0.8825, 0.9086], ["O", 0.9129, 0.8367, 0.701], ["O", 0.9197, 0.1049, 0.7995], ["N", 0.3923, 0.3026, 0.7322], ["Si", 0.8868, 0.4617, 0.6718], ["Al", 0.7821, 0.6779, 0.7876], ["N", 0.8444, 0.1606, 0.9577], ["Si", 0.4075, 0.6643, 0.7185], ["N", 0.8304, 0.3336, 0.6989]]}, "definitions": "The barrier for holes is the channel's valence edge less the insulator's, and that for electrons is the insulator's conduction edge less the channel's. By our own rule, the glass's valence edge passes over one filled level for every 20 anions, which in oxides usually puts it 0.2 to 0.7 eV under the highest, and with nitrogen can put it further. Its conduction edge passes over up to as many empty levels that are spread over fewer than ten atoms.", "run_times": ["r²SCAN and HSE06 on the channel's crystal (8 atoms): 8 s on 16 vCPUs (Intel Xeon).", "melt, quench and vibrations of the glass with PET-MAD, 6 runs (131 atoms): 1,250 to 4,583 s each on 4 vCPUs (AMD EPYC, Intel Xeon).", "r²SCAN relaxation of the glass in the DFT code, 6 runs (131 atoms): 103 to 404 s each on 16 vCPUs (AMD EPYC, Intel Xeon).", "levels of the glass in the DFT code, once with HSE06 and twice with dielectric-dependent PBE0, 6 runs (131 atoms): 139 to 274 s each on 16 vCPUs (AMD EPYC).", "melt and quench of the insulator on the channel with PET-MAD, 10 runs (301 atoms): 587 to 1,867 s each on 16 vCPUs (AMD EPYC, Intel Xeon).", "r²SCAN relaxation of the stack in the DFT code, 10 runs (397 atoms): 137 to 647 s each on 16 vCPUs (Intel Xeon)."]}